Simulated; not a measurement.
{"formula": "Rb2CuFe(CN)6", "space_group": "I4/mmm", "property": "electric field gradients and quadrupole couplings", "method": {"name": "r²SCAN", "program": "dft", "known_error": "In our tests on 74 crystals, none a known magnet or with a U, 83 quadrupole couplings lay typically 10% from the measured ones, but small ones can be far off, and in four salts with nearly degenerate d orbitals Fe's Mössbauer splittings were mostly 1.6 to 3 times too large."}, "notes": ["The gradients are for atoms at rest. Vzz is the tensor's principal value of largest size. A coupling is the size of eQVzz/h, for the isotope's tabulated quadrupole moment Q (Stone, IAEA, INDC(NDS)-0833, 2021). A site's number counts its element's sites in the structure's order.", "The gradients are those of the magnetic state, whose order, uneven filling of the orbitals or slight distortion can give a site a gradient or an asymmetry that the structure's symmetry forbids. Where it makes a site's atoms differ, the largest is given. An NQR line leaves out the hyperfine field of that order, which would split it.", "The remaining notes are on the crystal's structure and ground state.", "r²SCAN can choose the wrong magnetic order, or give one to a crystal that really has none."], "caution": "The crystal's structure or ground state is in some doubt; see the notes after the results.", "values": {"sites": {"Rb": {"Vzz_1e21_V_per_m2": 0.84, "asymmetry": 0.0, "isotope": "87Rb", "quadrupole_coupling_size_MHz": 2.72, "highest_NQR_line_MHz": 1.36}, "Cu": {"Vzz_1e21_V_per_m2": -16.2, "asymmetry": 0.0, "Vzz_axis": "along c", "isotope": "63Cu", "quadrupole_coupling_size_MHz": 86.3, "highest_NQR_line_MHz": 43.2}, "Fe": {"Vzz_1e21_V_per_m2": -0.106, "asymmetry": 0.0}, "C1": {"Vzz_1e21_V_per_m2": -6.14, "asymmetry": 0.0}, "C2": {"Vzz_1e21_V_per_m2": -5.98, "asymmetry": 0.02}, "N1": {"Vzz_1e21_V_per_m2": -6.94, "asymmetry": 0.0, "isotope": "14N", "quadrupole_coupling_size_MHz": 3.43, "highest_NQR_line_MHz": 2.57}, "N2": {"Vzz_1e21_V_per_m2": -4.39, "asymmetry": 0.01, "isotope": "14N", "quadrupole_coupling_size_MHz": 2.17, "highest_NQR_line_MHz": 1.63}}}, "structure": {"cell": {"a": 7.061, "c": 10.985}, "sites": [["Rb", "4d", 0, 0.5, 0.25], ["Cu", "2a", 0, 0, 0], ["Fe", "2b", 0, 0, 0.5], ["C", "4e", 0, 0, 0.3286], ["C", "8h", 0.3128, 0.3128, 0], ["N", "4e", 0, 0, 0.2221], ["N", "8h", 0.1961, 0.1961, 0]], "relaxed_in": "r²SCAN", "starting_structure": "a calculated one from the Materials Project"}, "ground_state": {"method": "r²SCAN", "program": "dft", "energy_above_hull_meV_per_atom": 141, "magnetic_order": "ferromagnetic", "kind_of_order_is_decided_in_this_method": false}, "notes_on_the_results": {"notes": ["By Löwdin's projections, Cu's d orbitals hold 9.23 electrons, and dxy + dx²−y² − (dxz + dyz)/2 − dz² is −0.65, with z along the axis of Vzz. These counts move charge from anions to cations, so they compare only between sites with like neighbours, and to about 0.03 electron. A positive imbalance makes Vzz more positive, but uneven p orbitals, which aren't counted, often outweigh it.", "The remaining notes are on the crystal's structure and ground state.", "The crystal's relaxation began in space group Fm-3m with 16 atoms in the primitive cell, and didn't keep that symmetry.", "The magnetic order is undecided, since the lowest states are too close to rank with confidence.", "Without a U, the gap in r²SCAN of a compound with moments on an open d shell can be several times too narrow."]}, "run_times": {"this_property": ["r²SCAN single point with electric field gradients (32 atoms, 72 k-points, spin-polarised): 35 s on 16 vCPUs (AMD EPYC).", "r²SCAN single point (32 atoms, 72 k-points, spin-polarised): 47 s on 16 vCPUs (AMD EPYC).", "Together these used 22 vCPU-minutes."]}}